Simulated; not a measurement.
{"formula": "ZnBeSi2N4", "space_group": "I-4", "property": "point defect", "of": {"defect": "interstitial H"}, "method": {"name": "r²SCAN supercell at one k-point, searched from several starting structures in PBEsol, corrected for its size, and set against HSE06's band edges", "program": "VASP 6.6.1, with our DFT code for the band edges and the permittivity, and pydefect 0.10.1 for the correction", "known_error": "Hydrogen's levels were 0.07 eV from measured ones on average in eight semiconductors, though in wide gaps it came out deep where a shallow state is also seen; formation energies were 0.5 eV off for Schottky and Frenkel pairs, nearly all in halides, and a like calculation of neutral oxygen vacancies was 0.8 eV off."}, "notes": ["Charges from +1 to −1 were calculated, in a supercell of 96 atoms whose images lie 9.9 Å apart. There, at one mean-value k-point, away from Γ, VASP relaxed ten defect structures with PBEsol, and then, with r²SCAN, the best at each charge that the defect held. A relaxation stops, often at its first step in the second functional, once it is predicted to gain under 4 meV more in the first or 8 meV in the second, and that gain is counted. One that runs out of steps may have up to 50 meV left. The size correction (after Kumagai and Oba) uses a static permittivity of 8.7 to 9.1 by axis.", "Aligned by the mean electrostatic potential, HSE06's valence-band top lies 0.75 eV below r²SCAN's, and its conduction-band bottom 0.01 eV below r²SCAN's, whose gap is 4.04 eV with the supercell's settings. Unless it is said below, a deep level stays put while those edges move, so its depth changes by that edge's shift.", "Only its likeliest places were calculated, so a lower one may have been missed. Only the nearest neighbours are listed, so longer bonds may be left out. HSE06 often makes so wide a gap too narrow, by a few tenths of an eV or, in the widest, by over 2 eV, so levels may lie further from one edge or both than is given, and one just inside the true gap may be missed. The edges' error also passes into the formation energies of charged states, and of those with a shallow or localised carrier.", "The remaining notes are on the crystal's structure and ground state.", "The gap in r²SCAN is typically 20 to 30% too narrow, by our tests."], "caution": "Some of these results are doubtful; see the notes after them.", "values": {"host_band_gap_eV": 4.79, "stable_charges": [1, -1], "transition_levels": [{"charges": "+1/-1", "above_valence_band_eV": 3.68, "below_conduction_band_eV": 1.1}], "formation_energy_with_fermi_level_at_valence_band_top_eV": {"+1": -0.75, "-1": 6.62}, "formation_energy_with_fermi_level_in_mid_gap_eV": 1.64, "growth_for_these_energies": {"favours_the_defect": "most", "chemical_potentials_from_elements_at_0_K_eV": {"H": -0.71}, "in_equilibrium_with": ["H₂ gas at 1000 K and 1 bar"]}}, "structure": {"cell": {"a": 4.24, "c": 8.256}, "sites": [["Zn", "2a", 0, 0, 0], ["Be", "2c", 0, 0.5, 0.25], ["Si", "2b", 0, 0, 0.5], ["Si", "2d", 0, 0.5, 0.75], ["N", "8g", 0.219, 0.2311, 0.6336]], "relaxed_in": "r²SCAN", "starting_structure": "a calculated one from the Open Quantum Materials Database"}, "ground_state": {"method": "r²SCAN", "program": "our DFT code", "energy_above_hull_meV_per_atom": 51, "magnetic_order": "none"}, "notes_on_the_results": {"notes": ["The level (+1/−1) takes more than one electron at once (negative U), and there the charge 0 lies 0.62 eV higher with its electron self-trapped (and its self-interaction taken out).", "At a charge of +1, it has 1 N at 1.03 Å. At a charge of −1, it has 2 Si at 1.68 Å, 1 Be at 1.79 Å and 1 Zn at 1.83 Å.", "These further numbers aren't settled. The distortion that traps the electron costs 1.26 eV, so that its light would peak at 3.04 eV.", "With the Fermi level at the valence-band top, the formation energy is 3.55 eV at a charge of 0. By these runs that charge is never stable.", "H₂ is taken as no richer than at 1000 K and 1 bar, and all else is at 0 K. With the Fermi level less than 0.75 eV above the valence-band top its energy is below zero, so it would form until it had pushed the Fermi level back."]}, "run_times": {"this_property": ["Our DFT code, r²SCAN single point (8 atoms, 128 k-points): 6 s on 4 vCPUs (Intel Xeon Platinum 8259CL).", "Our DFT code, HSE06 single point with band energies (8 atoms, 75 k-points, bands at 3 k-points): 19 s on 16 vCPUs (AMD EPYC).", "Our DFT code, r²SCAN single point with band energies (8 atoms, 245 k-points, bands at 4 k-points): 7 s on 4 vCPUs (AMD EPYC).", "Our DFT code, r²SCAN DFPT Γ-point phonons, permittivity and Born charges with their ground state (8 atoms, 128 k-points, further k-points of its own for the field's response): 12 s on 16 vCPUs (AMD EPYC).", "pydefect, finite-size charge corrections, 14 runs: 2 to 3 s each on 4 vCPUs, summing to 34 s.", "Its runs, timed or not, include those on the perfect crystal, and any on an element, but not those behind its hull of competing phases."]}}